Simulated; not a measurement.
{"formula": "TaV6Ru5", "space_group": "Immm", "property": "magnetocrystalline anisotropy and orbital moments", "method": {"name": "r²SCAN with spin–orbit coupling, in the projected form, by second variation, summed by tetrahedra, without the spins' canting", "program": "dft", "known_error": "On 20 ferromagnetic metals in our tests, given their measured structures and orders, it had the measured easy direction for 16 and the anisotropy constant within a factor of two for 10, but another order can reverse its sign. r²SCAN has no unique form for spins that can tilt. On 60 random magnets with small cells, in the DFT code but with smearing, older PAW data and coarser k-meshes, the spin–orbit part in its multicollinear form, which we trust less, differed from the projected form's by a median of 21%, and had the other sign for 6."}, "notes": ["With so heavy an element, second variation can be a third off a self-consistent result.", "The anisotropy is for 0 K, and includes the dipolar energy. We haven't tested the orbital moments against measurements.", "An element's sites are numbered as they come in the structure."], "caution": "Some of these results are doubtful; see the notes after them.", "structure": {"cell": {"a": 4.25, "b": 6.029, "c": 12.805}, "sites": [["Ta", "2a", 0, 0, 0], ["V", "4h", 0, 0.2481, 0.5], ["V", "8l", 0, 0.2499, 0.167], ["Ru", "2d", 0.5, 0, 0.5], ["Ru", "4i", 0, 0, 0.3347], ["Ru", "4j", 0.5, 0, 0.1705]], "relaxed_in": "r²SCAN", "starting_structure": "a calculated one from the Alexandria database"}, "values": {"anisotropy_constant_MJ_per_m3": 0.07, "anisotropy_energy_meV_per_magnetic_atom": 0.012, "easy_axis": "b", "hard_axis": "a", "direction_is_clear_of_the_k_point_error": false, "spin_magnetisation_T": 0.14, "orbital_moments_μB": {"spins along b": {"Ta": -0.01, "V1": -0.005, "V2": -0.007, "Ru1": 0.009, "Ru2": 0.006, "Ru3": 0.011}, "spins along c": {"Ta": -0.009, "V1": -0.005, "V2": -0.005, "Ru1": 0.011, "Ru2": 0.008, "Ru3": 0.01}}}, "ground_state": {"method": "r²SCAN", "program": "dft", "energy_above_hull_meV_per_atom": 81, "magnetic_order": "ferromagnetic"}, "notes_on_the_results": {"notes": ["Spin–orbit coupling is added to the collinear state by second variation. In r²SCAN the spin moments within atomic spheres are Ta −0.13, V1 0.30, V2 0.49, Ru1 −0.14, Ru2 −0.13, Ru3 −0.15 μB.", "The easiest direction comes out as b. Spins along c cost 0.0120 meV per magnetic atom more, and along a, the hardest, 0.0339. The barrier between the first two is K = 0.070 MJ/m³, to within about 0.051 from the k-points and how they are summed. K is too near its error, so which direction is easier isn't settled.", "In meV per magnetic atom, the energy along c less that along b is made of +0.0180 from spin–orbit coupling in second variation with smearing, −0.0061 from removing the smearing and +0.0001 from the dipolar fields between the atoms (without a sample's shape). Half the change in each element's spin–orbit energy is Ta −0.0007, V +0.0052, Ru +0.0096. That splits what two elements cause together equally between them, and would add up to the first part if second order were exact.", "Orbital moments are means over a site's atoms, projected on orthogonalised (Löwdin) atomic orbitals, in second variation, and positive where parallel to the atom's spin.", "The anisotropy field 2|K|/M would be 1.28 T and the hardness 2.16, but no field, magnetic hardness or energy product is given as a value, since K's sign isn't settled.", "The dipolar part is summed over the spin density of the run without spin–orbit coupling. It leaves out each atom's field on itself, taking an atom to be all the points that lie nearest to it.", "In its projected form, r²SCAN sees the spin density only along the direction that is being tested, so a tilt of the spins away from that direction has no exchange field. Symmetry lets the spins cant when they lie along some of these directions. The projected form leaves out the energy of that canting, which can exceed the whole anisotropy, and reverse its sign.", "The finest k-mesh has 1,944 points. The directions' energies are summed on it by tetrahedra, which have no smearing but converge more slowly with the k-mesh. The density, the spin and orbital moments and the elements' shares have a Gaussian smearing of 0.1 eV. The PAW data and the cutoff, of 495 eV, are the defaults of the DFT code.", "The remaining notes are on the crystal's structure and ground state.", "DFT often gives a metal weak moments that the real one lacks, so this one's may not be real."]}, "run_times": {"this_property": ["r²SCAN single point (12 atoms, 243 k-points, spin-polarised): 74 s on 4 vCPUs (Intel Xeon).", "NumPy and SciPy, dipolar sum over the spin density: 13 s on 4 vCPUs (Intel Xeon).", "r²SCAN single point with force-theorem magnetic anisotropy, continued from the converged state (12 atoms, 243 k-points, 1,944-point k-mesh for the non-self-consistent bands, spin-polarised): 12 min on 4 vCPUs (Intel Xeon).", "Together these used 52 vCPU-minutes."]}}